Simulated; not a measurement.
{"formula": "CuGaSe2", "space_group": "I-42d", "property": "the elastic constants, and the bulk, shear and Young's moduli", "method": {"name": "small strains, starting from the crystal as relaxed in r²SCAN+D3", "program": "our DFT code", "run_in": "r²SCAN+D3", "as_run": ["Our DFT code strained the relaxed crystal, in r²SCAN+D3."], "in_general": "The cell is strained slightly along each independent direction, its atoms are relaxed, and the elastic constants are read from the stresses, in the ground state's own method and magnetic order. The moduli are Hill's means for a dense polycrystal at 0 K. They say how a perfect crystal gives at first, and nothing of when it yields or breaks. Our DFT code, VASP or ABINIT gives the forces and stresses, and our own scripts fit the constants to them. Outside our DFT code they also relax the atoms, and they correct VASP's stress for its cutoff."}, "notes": ["Our DFT code strained the relaxed crystal, in r²SCAN+D3."], "values": {"bulk_modulus_in_GPa": 73, "shear_modulus_in_GPa": 32, "Young's_modulus_in_GPa": 85}, "structure": {"cell": {"a": 5.577, "c": 11.036}, "sites": [["Cu", "4a", 0, 0, 0], ["Ga", "4b", 0, 0, 0.5], ["Se", "8d", 0.2459, 0.25, 0.125]], "relaxed_in": "r²SCAN+D3", "starting_structure": "a measured one from the Crystallography Open Database"}, "notes_on_the_results": {"notes": ["Elastic constants in GPa (atoms relaxed under strains of about 1%, x along a and y in the plane of a and b): C₁₁ = 99.8, C₁₂ = 59.2, C₁₃ = 60.0, C₃₃ = 99.9, C₄₄ = 44.7, C₆₆ = 45.1.", "A polycrystal, by Hill's mean: bulk modulus 73.1 GPa, shear modulus 32.5 GPa, Young's modulus 84.8 GPa, Poisson's ratio 0.31."]}, "run_times": {"this_calculation": ["Our DFT code, r²SCAN+D3 relaxation in a fixed cell for the elastic constants, 4 runs (8 atoms, 288 k-points, 5 steps): 35 to 58 s each on 16 vCPUs (Intel Xeon), summing to 3.2 min."]}}